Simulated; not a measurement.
{"formula": "ZnSbF5", "space_group": "C2/c", "property": "spin–orbit splittings at the band edges", "method": {"name": "r²SCAN with spin–orbit coupling", "program": "dft", "known_error": "In our tests on 11 semiconductors with no atom heavier than tellurium, r²SCAN's split-off energies were typically 5% under the measured ones (in Carrier and Wei, arXiv:cond-mat/0403409), while its gaps are usually too narrow, and its spin splittings have had only one test against measurement (Sakano et al., arXiv:1205.3005)."}, "notes": ["The bands, and so the gap, were made self-consistent with spin–orbit coupling, with no atom moved.", "The crystal has an inversion, which with time reversal keeps every level twofold, so no band's spins are split.", "Coordinates of k are in the reciprocal axes of the conventional cell.", "The remaining notes are on the crystal's structure and ground state.", "The gap of a halide in r²SCAN is typically 25 to 35% too narrow, by our tests."], "caution": "The crystal's structure or ground state is in some doubt; see the notes after the results.", "values": {"r²SCAN_gap_without_the_coupling_eV": 4.81, "r²SCAN_gap_with_the_coupling_eV": 4.77, "valence_top_at": "zone-boundary point k = (0.5, 0.5, 0)", "conduction_bottom_at": "near k = (0.5, 0.42, 0.08)", "valence_spin_splitting_meV": 0, "valence_spin_splitting_coefficient_α_eV_Å": 0, "conduction_spin_splitting_meV": 0, "conduction_spin_splitting_coefficient_α_eV_Å": 0}, "structure": {"cell": {"a": 8.247, "b": 6.887, "c": 7.644, "beta": 109.52}, "sites": [["Zn", "4a", 0, 0, 0], ["Sb", "4e", 0, 0.4947, 0.25], ["F", "4e", 0, 0.0602, 0.25], ["F", "8f", 0.051, 0.3044, 0.5881], ["F", "8f", 0.2511, 0.0619, 0.0832]], "relaxed_in": "r²SCAN", "starting_structure": "a calculated one from the Alexandria database"}, "ground_state": {"method": "r²SCAN", "program": "dft", "energy_above_hull_meV_per_atom": 64, "magnetic_order": "none"}, "notes_on_the_results": {"notes": ["Without the coupling, neither edge is a threefold level that lies clear of the other bands, so no split-off energy is given.", "The remaining notes are on the crystal's structure and ground state.", "Another structure of this formula, one from the Materials Project in space group P2_1/c, lies 28 meV per atom below the crystal."]}, "run_times": {"this_property": ["r²SCAN+SOC single point with band energies (14 atoms, 48 k-points, with a search for the band edges over many further k-points): 12 s on 16 vCPUs (AMD EPYC)."]}}